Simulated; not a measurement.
{"formula": "Zr2AsP", "space_group": "P6_3/mmc", "property": "electric field gradients and quadrupole couplings", "method": {"name": "r²SCAN", "program": "dft", "known_error": "In our tests on 74 crystals, 83 quadrupole couplings of various elements lay typically 10% from the measured ones, and within 25% four times in five, though small ones can be far off."}, "notes": ["The gradients are for atoms at rest. Vzz is the tensor's principal value of largest size. A coupling is the size of eQVzz/h, for the isotope's tabulated quadrupole moment Q (Stone, IAEA, INDC(NDS)-0833, 2021)."], "caution": "Some of these results are doubtful; see the notes after them.", "values": {"sites": {"Zr": {"Vzz_1e21_V_per_m2": -2.9, "asymmetry": 0.0, "isotope": "91Zr", "quadrupole_coupling_size_MHz": 12.3, "highest_NQR_line_MHz": 3.7}, "As": {"Vzz_1e21_V_per_m2": -0.86, "asymmetry": 0.0, "Vzz_axis": "along c", "isotope": "75As", "quadrupole_coupling_size_MHz": 6.48, "highest_NQR_line_MHz": 3.24}, "P": {"Vzz_1e21_V_per_m2": 0.75, "asymmetry": 0.0}}}, "structure": {"cell": {"a": 3.757, "c": 12.734}, "sites": [["Zr", "4f", "1/3", "2/3", 0.6119], ["As", "2c", "1/3", "2/3", 0.25], ["P", "2a", 0, 0, 0]], "relaxed_in": "r²SCAN", "starting_structure": "a calculated one from the Alexandria database"}, "ground_state": {"method": "r²SCAN", "program": "dft", "energy_above_hull_meV_per_atom": 0, "magnetic_order": "none"}, "notes_on_the_results": {"notes": ["By Löwdin's projections, As's p orbital along the axis of Vzz holds 1.32 electrons, and the two across it 1.29 each on average. These counts move charge from anions to cations, so they compare only between sites with like neighbours, and to about 0.03 electron. In our tests an imbalance of under 0.2 electron followed the gradient poorly.", "At Zr and P, a coarser mesh of k-points may change the gradient by up to a quarter, or by 0.04 × 10²¹ V/m² where it is small."]}, "run_times": {"this_property": ["r²SCAN single point with electric field gradients (8 atoms, 3,388 k-points): 10 s on 16 vCPUs (AMD EPYC).", "r²SCAN single point with electric field gradients (8 atoms, 1,445 k-points): 14 s on 4 vCPUs (AMD EPYC).", "r²SCAN single point (8 atoms, 676 k-points): 15 s on 4 vCPUs (AMD EPYC).", "Together these used 4.6 vCPU-minutes."]}}